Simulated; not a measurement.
{"material": "amorphous Y₀.₉Al₀.₁O₁.₅ on Si", "family": "amorphous insulators on silicon, germanium and other cubic channels", "design": {"channel": "Si", "host": "Y", "guest": "Al", "share": 0.1, "nitrogen": 0}, "what": "one cell of amorphous Y₀.₉Al₀.₁O₁.₅", "formula": "Al4Y36O60", "method": "Quenched from the melt with the learned potential PET-MAD, which also gave the vibrations, and relaxed with its cell in r²SCAN (our DFT code). The gap with vibrations is from one snapshot, so its difference from the gap at rest is noisy. A gap is at Γ. It passes over one filled level for every 20 anions, and up to as many empty ones that are spread over fewer than ten atoms. The optical permittivity is from r²SCAN in VASP.", "check_against_measurements": {"summary": "This method failed its check, against internal photoemission from one group on 12 channels and photoemission from seven groups on silicon. Between channels, a change in the insulator's conduction edge over the channel's valence edge was 0.68 eV off (root mean square), where 0.5 was allowed and predicting no change gives 0.70. A change of insulator was 0.69 eV off for electrons, against 0.64, and 0.87 for holes, against 0.92. Without silica, both were about twice as far off as predicting no change. Against internal photoemission, the conduction edges of insulators other than silica lay 0.5 eV too low on silicon, on average, and 0.5 eV too high on germanium. Barriers for holes were 0.7 eV too high on average, and Al₂O₃'s and HfO₂'s on silicon 0.9 to 2.3 eV too high. Nine of the alloy channels weren't compared, SiGe among them. The channel's gap, which the barrier for electrons subtracts, is unchecked, as are the density, the permittivity and the bonds.", "properties": {}}, "caveats": ["By our own rule, a cell is partly crystallised if its cations' strongest Bragg peak is over half a perfect crystal's. Glassy ones have 0.15 to 0.4 of it, and some lie between.", "The hybrid's gaps of these glasses can miss those of real films by about 2 eV either way. Silica's is 9.9 eV against a measured 8.9 (Afanas'ev and Stesmans, 2000)."], "quench_ps": 13.8, "partly_crystallised": false, "density_g_cm3": 4.857, "optical_permittivity_zz": 3.719, "gap_ev": {"r2scan": 4.216, "hse06": 5.166, "dielectric_dependent_pbe0": 6.069, "dielectric_dependent_pbe0_with_vibrations": 5.729}, "cations": {"Al": {"anions_around": 4.25, "median_bond_angstrom": 1.775}, "Y": {"anions_around": 6.111, "median_bond_angstrom": 2.292}}, "largest_force_left_ev_angstrom": 0.037, "structure_from_learned_potential": {"lattice_angstrom": [[11.352, 0.0, 0.0], [0.0, 11.352, 0.0], [0.0, 0.0, 11.352]], "sites_fractional": [["Al", 0.9948, 0.751, 0.9125], ["O", 0.7262, 0.606, 0.7718], ["O", 0.7453, 0.6981, 0.2655], ["Y", 0.7166, 0.4418, 0.6745], ["Y", 0.6916, 0.3036, 0.9887], ["Y", 0.0151, 0.4627, 0.1283], ["Y", 0.0545, 0.1607, 0.5364], ["Y", 0.0454, 0.9803, 0.7957], ["O", 0.2963, 0.2879, 0.7735], ["O", 0.2037, 0.5487, 0.1444], ["O", 0.1345, 0.8089, 0.897], ["Y", 0.0818, 0.1507, 0.0452], ["O", 0.9932, 0.6278, 0.8164], ["Y", 0.2572, 0.3688, 0.5812], ["O", 0.0603, 0.3526, 0.6208], ["Y", 0.2722, 0.7248, 0.0278], ["Y", 0.6229, 0.0664, 0.2241], ["O", 0.5245, 0.1743, 0.0927], ["Y", 0.5692, 0.8212, 0.0413], ["Y", 0.133, 0.6531, 0.3347], ["O", 0.7701, 0.9955, 0.3823], ["O", 0.768, 0.7972, 0.5598], ["Y", 0.4215, 0.6512, 0.5688], ["O", 0.942, 0.6892, 0.0453], ["Y", 0.871, 0.814, 0.1842], ["Y", 0.2701, 0.4049, 0.9256], ["O", 0.3139, 0.2961, 0.073], ["O", 0.2307, 0.8029, 0.2041], ["Y", 0.8944, 0.1544, 0.2635], ["Y", 0.727, 0.79, 0.7509], ["Al", 0.2305, 0.8996, 0.5827], ["O", 0.6583, 0.6485, 0.9885], ["Y", 0.5615, 0.3534, 0.435], ["O", 0.6778, 0.1648, 0.8628], ["Y", 0.3844, 0.5366, 0.2505], ["Y", 0.1331, 0.9565, 0.2723], ["O", 0.9147, 0.2578, 0.4382], ["Y", 0.9814, 0.4527, 0.4643], ["O", 0.348, 0.5792, 0.9189], ["O", 0.1148, 0.1441, 0.7198], ["Y", 0.1382, 0.6666, 0.684], ["O", 0.0038, 0.8085, 0.3267], ["O", 0.1984, 0.0677, 0.9157], ["O", 0.2939, 0.0205, 0.6616], ["O", 0.7739, 0.1651, 0.1067], ["Y", 0.6916, 0.633, 0.442], ["Y", 0.386, 0.0919, 0.4963], ["O", 0.0834, 0.8736, 0.6236], ["O", 0.4581, 0.689, 0.1553], ["O", 0.0641, 0.6289, 0.5179], ["O", 0.5445, 0.4193, 0.0828], ["O", 0.2242, 0.1909, 0.4494], ["Y", 0.6673, 0.5553, 0.1597], ["O", 0.0384, 0.2773, 0.196], ["O", 0.2286, 0.0943, 0.1738], ["Y", 0.4053, 0.8299, 0.3037], ["Y", 0.8373, 0.5579, 0.9154], ["O", 0.6739, 0.2181, 0.3502], ["O", 0.2829, 0.5399, 0.6558], ["O", 0.8051, 0.4978, 0.5144], ["O", 0.0836, 0.3548, 0.9532], ["O", 0.2668, 0.9255, 0.4346], ["O", 0.5318, 0.7355, 0.7241], ["O", 0.9504, 0.1202, 0.8987], ["O", 0.832, 0.3842, 0.8301], ["O", 0.5762, 0.516, 0.3248], ["Y", 0.4457, 0.9086, 0.7699], ["O", 0.6329, 0.9067, 0.8717], ["Y", 0.533, 0.2154, 0.7427], ["Al", 0.2647, 0.1318, 0.7838], ["O", 0.5349, 0.7611, 0.4444], ["Y", 0.7794, 0.0299, 0.9515], ["O", 0.7236, 0.9219, 0.1118], ["Y", 0.9302, 0.8917, 0.4915], ["O", 0.9835, 0.5376, 0.2914], ["O", 0.5645, 0.5188, 0.5661], ["O", 0.013, 0.0428, 0.3926], ["Y", 0.7702, 0.1568, 0.5121], ["O", 0.4134, 0.095, 0.8434], ["O", 0.1952, 0.4316, 0.3947], ["Y", 0.2235, 0.279, 0.2792], ["O", 0.9833, 0.0099, 0.1473], ["O", 0.3935, 0.8589, 0.9509], ["O", 0.5023, 0.0046, 0.3739], ["O", 0.3286, 0.6541, 0.3863], ["Y", 0.5301, 0.579, 0.8544], ["O", 0.4175, 0.3312, 0.2835], ["O", 0.8916, 0.8613, 0.8604], ["Al", 0.4566, 0.3039, 0.1341], ["O", 0.9017, 0.0502, 0.6169], ["O", 0.3035, 0.7859, 0.6531], ["Y", 0.6255, 0.9167, 0.4908], ["O", 0.8142, 0.4502, 0.0771], ["O", 0.6619, 0.2751, 0.6025], ["O", 0.4291, 0.2701, 0.555], ["Y", 0.3695, 0.0541, 0.0345], ["O", 0.4774, 0.9447, 0.1566], ["O", 0.5452, 0.0269, 0.6252], ["Y", 0.9945, 0.2887, 0.798], ["O", 0.5725, 0.3947, 0.8234]]}, "structure_after_r2scan": {"lattice_angstrom": [[11.444, -0.039, -0.089], [-0.039, 11.424, 0.222], [-0.089, 0.222, 11.168]], "sites_fractional": [["Al", 0.9947, 0.7467, 0.9149], ["O", 0.7171, 0.5947, 0.7828], ["O", 0.7497, 0.6916, 0.2684], ["Y", 0.6996, 0.4396, 0.6773], ["Y", 0.6918, 0.2954, 0.9833], ["Y", 0.0275, 0.4714, 0.1266], ["Y", 0.0555, 0.1636, 0.5316], ["Y", 0.0441, 0.9786, 0.7971], ["O", 0.3055, 0.2764, 0.7595], ["O", 0.2006, 0.5657, 0.1541], ["O", 0.1324, 0.8056, 0.8973], ["Y", 0.0906, 0.1589, 0.0378], ["O", 0.9893, 0.6304, 0.8141], ["Y", 0.2616, 0.3692, 0.571], ["O", 0.0645, 0.351, 0.6116], ["Y", 0.2739, 0.7244, 0.0345], ["Y", 0.626, 0.0702, 0.2244], ["O", 0.5247, 0.1848, 0.0864], ["Y", 0.5704, 0.8188, 0.052], ["Y", 0.1349, 0.6586, 0.3345], ["O", 0.7637, 0.0002, 0.3907], ["O", 0.7627, 0.7992, 0.5699], ["Y", 0.4177, 0.6493, 0.584], ["O", 0.9481, 0.6744, 0.0487], ["Y", 0.8722, 0.8035, 0.1804], ["Y", 0.2686, 0.4108, 0.8883], ["O", 0.3148, 0.3129, 0.0542], ["O", 0.2261, 0.8128, 0.2061], ["Y", 0.902, 0.1629, 0.2553], ["Y", 0.7205, 0.7808, 0.7648], ["Al", 0.2248, 0.8978, 0.5848], ["O", 0.6685, 0.6518, 0.0018], ["Y", 0.5609, 0.3504, 0.4281], ["O", 0.6768, 0.1599, 0.859], ["Y", 0.3806, 0.5396, 0.2648], ["Y", 0.1299, 0.9621, 0.2713], ["O", 0.9146, 0.264, 0.4323], ["Y", 0.9672, 0.4584, 0.47], ["O", 0.3491, 0.5791, 0.9274], ["O", 0.1145, 0.1433, 0.7187], ["Y", 0.137, 0.6641, 0.688], ["O", 0.9997, 0.8123, 0.3286], ["O", 0.1998, 0.063, 0.9172], ["O", 0.2874, 0.016, 0.6629], ["O", 0.7727, 0.1598, 0.1043], ["Y", 0.6792, 0.6379, 0.4449], ["Y", 0.3821, 0.0901, 0.4954], ["O", 0.0784, 0.8708, 0.623], ["O", 0.444, 0.698, 0.1614], ["O", 0.0708, 0.6182, 0.5193], ["O", 0.5555, 0.4288, 0.0653], ["O", 0.2226, 0.1961, 0.4457], ["Y", 0.6872, 0.5416, 0.1654], ["O", 0.0496, 0.2824, 0.1897], ["O", 0.2357, 0.1007, 0.1743], ["Y", 0.3996, 0.8342, 0.3081], ["Y", 0.8454, 0.5444, 0.912], ["O", 0.6749, 0.2244, 0.3433], ["O", 0.2773, 0.5274, 0.6795], ["O", 0.7966, 0.5034, 0.5195], ["O", 0.0848, 0.3588, 0.9333], ["O", 0.2628, 0.9287, 0.4354], ["O", 0.5277, 0.7277, 0.738], ["O", 0.9516, 0.1186, 0.896], ["O", 0.8275, 0.3772, 0.8253], ["O", 0.5773, 0.5177, 0.3211], ["Y", 0.4433, 0.9031, 0.7754], ["O", 0.6317, 0.9032, 0.8752], ["Y", 0.5264, 0.2095, 0.7387], ["Al", 0.2644, 0.1252, 0.7814], ["O", 0.5303, 0.7647, 0.4542], ["Y", 0.7812, 0.0261, 0.951], ["O", 0.7285, 0.9186, 0.117], ["Y", 0.9217, 0.898, 0.4921], ["O", 0.9894, 0.5346, 0.2922], ["O", 0.5534, 0.5161, 0.5606], ["O", 0.0087, 0.0471, 0.3895], ["Y", 0.7714, 0.1619, 0.5082], ["O", 0.4124, 0.0873, 0.8431], ["O", 0.2361, 0.4387, 0.3817], ["Y", 0.2351, 0.2811, 0.2692], ["O", 0.9891, 0.0243, 0.1426], ["O", 0.3948, 0.8606, 0.959], ["O", 0.5001, 0.0093, 0.3765], ["O", 0.3265, 0.6632, 0.397], ["Y", 0.5332, 0.5644, 0.8853], ["O", 0.4253, 0.3352, 0.2682], ["O", 0.8904, 0.8576, 0.8694], ["Al", 0.4577, 0.3167, 0.1155], ["O", 0.9038, 0.0546, 0.6175], ["O", 0.2984, 0.7822, 0.6566], ["Y", 0.6202, 0.9201, 0.5002], ["O", 0.8242, 0.4377, 0.0786], ["O", 0.6608, 0.2732, 0.5987], ["O", 0.4294, 0.2668, 0.5468], ["Y", 0.3732, 0.0524, 0.0355], ["O", 0.4862, 0.9483, 0.1596], ["O", 0.5345, 0.0252, 0.6284], ["Y", 0.9876, 0.2831, 0.7876], ["O", 0.5628, 0.3871, 0.821]]}, "run_times": ["r²SCAN and HSE06 on the channel's crystal in our DFT code (8 atoms): 26 s on 16 vCPUs (Intel Xeon).", "melt, quench and vibrations of the glass with PET-MAD, 6 runs (100 atoms): 1,407 to 1,757 s each on 4 vCPUs (AMD EPYC).", "r²SCAN relaxation of the glass in our DFT code, 6 runs (100 atoms): 154 to 314 s each on 16 vCPUs (AMD EPYC).", "levels of the glass in our DFT code, once with HSE06 and twice with dielectric-dependent PBE0, 6 runs (100 atoms): 286 to 358 s each on 16 vCPUs (AMD EPYC, Intel Xeon).", "melt and quench of the insulator on the channel with PET-MAD, 10 runs (214 atoms): 982 to 1,627 s each on 16 vCPUs (AMD EPYC).", "r²SCAN relaxation of the stack in our DFT code, 10 runs (214 atoms): 129 to 300 s each on 16 vCPUs (AMD EPYC, Intel Xeon)."]}